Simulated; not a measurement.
{"material": "amorphous Ga₀.₈In₀.₂O₁.₂₉N₀.₁₄ on 4H-SiC", "family": "amorphous insulators on GaN and silicon carbide", "design": {"channel": "4H-SiC", "host": "Ga", "guest": "In", "share": 0.2, "nitrogen": 0.1}, "what": "one cell of amorphous Ga₀.₈In₀.₂O₁.₂₉N₀.₁₄", "formula": "Ga41In10N7O66", "method": "Quenched from the melt with the learned potential PET-MAD, which also gave the vibrations, and relaxed with its cell in r²SCAN (our DFT code). The gap with vibrations is from one snapshot, so its difference from the gap at rest is noisy. A gap is at Γ. It passes over one filled level for every 20 anions, and up to as many empty ones that are spread over fewer than ten atoms. The optical permittivity is from r²SCAN in VASP.", "check_against_measurements": {"summary": "Barriers for holes were compared with 18 photoemission values from three groups, mostly of simple oxides on GaN. A change of insulator within one group's values was 0.63 eV off, against 1.03 eV for predicting no change, but among the metal oxides alone it was hardly better than predicting no change. Barriers for electrons failed the same check (1.6 eV off, no better than no change), and oxynitrides, the interface's own dipole and the other properties are unchecked.", "properties": {"barrier for holes": {"bar": "missed, with an error in a change of 0.63 eV, where 0.5 was allowed and predicting no change gives 1.03", "least_change_taken_as_resolved": "0.65 eV"}}, "failed": {"barrier for electrons": "an error in a change of 1.63 eV, against a bar of 0.50 and 1.60 for predicting no change"}}, "known_limit": "Against 12 measured cases on GaN and SiC, ten of this method's conduction edges were within about 0.8 eV, as often high as low. MgO's was about 3 eV too low, and that of an oxide of Al and Ti 1.5 eV too high. So a change in the barrier for electrons between insulators was no better than predicting none.", "caveats": ["By our own rule, a cell is partly crystallised if its cations' strongest Bragg peak is over half a perfect crystal's. Glassy ones have 0.15 to 0.4 of it, and some lie between.", "The hybrid's gaps of these glasses can miss those of real films by about 2 eV either way. Silica's is 9.9 eV against a measured 8.9 (Afanas'ev and Stesmans, 2000), and MgO's barriers on GaN are 2.3 eV for holes and 0.1 for electrons, against a measured 1.2 and 2.8 (Supardan and colleagues, 2019)."], "quench_ps": 15.0, "partly_crystallised": false, "density_g_cm3": 5.466, "optical_permittivity_zz": 3.907, "gap_ev": {"r2scan": 1.94, "hse06": 2.928, "dielectric_dependent_pbe0": 3.706, "dielectric_dependent_pbe0_with_vibrations": 3.533}, "cations": {"Ga": {"anions_around": 4.293, "median_bond_angstrom": 1.873}, "In": {"anions_around": 5.4, "median_bond_angstrom": 2.18}}, "largest_force_left_ev_angstrom": 0.044, "structure_from_learned_potential": {"lattice_angstrom": [[11.61, 0.0, 0.0], [0.0, 11.61, 0.0], [0.0, 0.0, 11.61]], "sites_fractional": [["In", 0.2327, 0.3491, 0.7541], ["O", 0.4795, 0.0317, 0.6303], ["N", 0.2486, 0.0481, 0.2384], ["O", 0.843, 0.8593, 0.1279], ["O", 0.0298, 0.7311, 0.023], ["O", 0.9035, 0.6457, 0.2115], ["O", 0.3187, 0.3387, 0.1398], ["Ga", 0.4435, 0.9175, 0.7334], ["O", 0.7133, 0.2449, 0.283], ["In", 0.5292, 0.2429, 0.6491], ["O", 0.8107, 0.0217, 0.5999], ["N", 0.7768, 0.7032, 0.9396], ["O", 0.1325, 0.2439, 0.6042], ["O", 0.3803, 0.7369, 0.9442], ["Ga", 0.2337, 0.7059, 0.0116], ["O", 0.5637, 0.407, 0.292], ["Ga", 0.6397, 0.1502, 0.173], ["Ga", 0.228, 0.8976, 0.1967], ["In", 0.9371, 0.6725, 0.6297], ["In", 0.0774, 0.0606, 0.6162], ["O", 0.8775, 0.0991, 0.1932], ["Ga", 0.9968, 0.1435, 0.0889], ["Ga", 0.3314, 0.6848, 0.7948], ["Ga", 0.6725, 0.8121, 0.8731], ["Ga", 0.0299, 0.5879, 0.1345], ["In", 0.7469, 0.5444, 0.8255], ["Ga", 0.4038, 0.052, 0.2583], ["O", 0.4397, 0.9434, 0.1379], ["O", 0.2344, 0.8663, 0.0386], ["Ga", 0.7836, 0.6943, 0.1155], ["Ga", 0.426, 0.44, 0.2132], ["Ga", 0.5731, 0.5969, 0.0658], ["O", 0.0747, 0.8634, 0.2374], ["O", 0.6276, 0.1229, 0.4664], ["In", 0.0386, 0.8495, 0.4176], ["In", 0.5297, 0.7082, 0.6063], ["Ga", 0.7197, 0.4797, 0.5279], ["O", 0.2207, 0.8673, 0.47], ["O", 0.5809, 0.8903, 0.9814], ["O", 0.795, 0.4897, 0.381], ["Ga", 0.0692, 0.5288, 0.8657], ["O", 0.5848, 0.5591, 0.5237], ["Ga", 0.0023, 0.3254, 0.5459], ["N", 0.3175, 0.4867, 0.3272], ["In", 0.7844, 0.186, 0.5452], ["O", 0.6245, 0.8494, 0.5101], ["Ga", 0.1423, 0.1177, 0.3303], ["N", 0.9709, 0.0923, 0.7703], ["O", 0.041, 0.4808, 0.2586], ["O", 0.9158, 0.2477, 0.4321], ["Ga", 0.3948, 0.8969, 0.9854], ["Ga", 0.8842, 0.2405, 0.2779], ["O", 0.344, 0.2208, 0.694], ["Ga", 0.3564, 0.8204, 0.4081], ["Ga", 0.1572, 0.5547, 0.5202], ["O", 0.4348, 0.5601, 0.1155], ["O", 0.4038, 0.6884, 0.4779], ["O", 0.8913, 0.2934, 0.6595], ["O", 0.4466, 0.9513, 0.3811], ["Ga", 0.193, 0.81, 0.6183], ["O", 0.0564, 0.2214, 0.2173], ["O", 0.3297, 0.4407, 0.8744], ["Ga", 0.9586, 0.2505, 0.801], ["Ga", 0.5853, 0.8804, 0.1406], ["O", 0.1447, 0.649, 0.3933], ["O", 0.7906, 0.5529, 0.6501], ["O", 0.1919, 0.6308, 0.8739], ["O", 0.587, 0.3907, 0.7614], ["Ga", 0.2844, 0.2791, 0.5234], ["Ga", 0.0673, 0.0015, 0.8662], ["O", 0.6749, 0.327, 0.5251], ["O", 0.9971, 0.4941, 0.0071], ["O", 0.5832, 0.583, 0.9069], ["O", 0.2026, 0.2535, 0.3899], ["O", 0.258, 0.4405, 0.5797], ["Ga", 0.7194, 0.4333, 0.247], ["O", 0.4279, 0.5851, 0.7185], ["O", 0.6486, 0.1564, 0.0152], ["Ga", 0.9425, 0.5642, 0.3639], ["O", 0.127, 0.6587, 0.6363], ["Ga", 0.4803, 0.4839, 0.8337], ["O", 0.7322, 0.9605, 0.8444], ["O", 0.0646, 0.384, 0.7992], ["Ga", 0.8155, 0.9605, 0.249], ["O", 0.3157, 0.7757, 0.2593], ["O", 0.9281, 0.6979, 0.454], ["O", 0.5114, 0.3526, 0.98], ["In", 0.4255, 0.4932, 0.4777], ["O", 0.016, 0.4759, 0.5037], ["Ga", 0.8573, 0.9634, 0.7453], ["O", 0.853, 0.3611, 0.1746], ["O", 0.95, 0.6123, 0.8033], ["Ga", 0.7789, 0.8793, 0.5271], ["N", 0.4336, 0.0115, 0.8716], ["O", 0.7764, 0.3824, 0.9074], ["Ga", 0.5489, 0.9902, 0.4964], ["O", 0.5658, 0.8053, 0.7542], ["O", 0.8551, 0.9085, 0.3893], ["N", 0.4442, 0.303, 0.4947], ["O", 0.6227, 0.1729, 0.7915], ["O", 0.1891, 0.615, 0.1328], ["O", 0.9558, 0.2441, 0.9718], ["O", 0.5017, 0.1745, 0.2535], ["O", 0.0432, 0.0068, 0.0262], ["Ga", 0.6028, 0.0484, 0.8975], ["Ga", 0.2558, 0.6288, 0.2814], ["O", 0.0566, 0.0441, 0.4374], ["Ga", 0.9281, 0.7398, 0.8982], ["Ga", 0.5683, 0.2608, 0.3877], ["O", 0.6628, 0.9938, 0.2198], ["Ga", 0.8852, 0.3798, 0.0238], ["O", 0.7111, 0.5327, 0.1199], ["N", 0.3293, 0.8112, 0.6982], ["Ga", 0.9992, 0.8666, 0.1008], ["O", 0.2582, 0.2235, 0.9127], ["O", 0.0471, 0.8787, 0.6077], ["In", 0.1813, 0.3707, 0.2565], ["Ga", 0.3552, 0.3258, 0.988], ["Ga", 0.3177, 0.1122, 0.8168], ["O", 0.8236, 0.811, 0.6657], ["O", 0.6287, 0.7314, 0.1545], ["Ga", 0.6341, 0.2946, 0.8974], ["O", 0.9718, 0.8756, 0.8378], ["O", 0.1949, 0.0203, 0.7723]]}, "structure_after_r2scan": {"lattice_angstrom": [[11.909, -0.269, -0.165], [-0.269, 11.503, 0.16], [-0.165, 0.16, 11.455]], "sites_fractional": [["In", 0.2296, 0.3441, 0.7561], ["O", 0.4854, 0.0376, 0.6282], ["N", 0.2511, 0.0475, 0.2296], ["O", 0.8434, 0.857, 0.1286], ["O", 0.0255, 0.7306, 0.0249], ["O", 0.9048, 0.637, 0.2079], ["O", 0.3171, 0.3363, 0.1441], ["Ga", 0.4437, 0.92, 0.7322], ["O", 0.7196, 0.2496, 0.2766], ["In", 0.5261, 0.2465, 0.6529], ["O", 0.8104, 0.03, 0.5964], ["N", 0.7747, 0.7025, 0.9373], ["O", 0.1289, 0.2418, 0.6056], ["O", 0.3858, 0.7368, 0.9476], ["Ga", 0.2442, 0.701, 0.0126], ["O", 0.5643, 0.4028, 0.2903], ["Ga", 0.6376, 0.1493, 0.1779], ["Ga", 0.2239, 0.8949, 0.1916], ["In", 0.9371, 0.6819, 0.6301], ["In", 0.0727, 0.0568, 0.6134], ["O", 0.8803, 0.1003, 0.1898], ["Ga", 0.9977, 0.1439, 0.0862], ["Ga", 0.3363, 0.6821, 0.7951], ["Ga", 0.6732, 0.815, 0.8752], ["Ga", 0.0303, 0.5871, 0.1328], ["In", 0.734, 0.5454, 0.8233], ["Ga", 0.4031, 0.048, 0.254], ["O", 0.4476, 0.9434, 0.1368], ["O", 0.239, 0.8634, 0.0335], ["Ga", 0.7827, 0.6882, 0.1162], ["Ga", 0.4259, 0.4402, 0.218], ["Ga", 0.5723, 0.5961, 0.0678], ["O", 0.0763, 0.8581, 0.2359], ["O", 0.6267, 0.128, 0.456], ["In", 0.039, 0.8493, 0.4156], ["In", 0.5385, 0.7112, 0.6056], ["Ga", 0.7147, 0.4861, 0.5254], ["O", 0.2175, 0.871, 0.4739], ["O", 0.5862, 0.8932, 0.9806], ["O", 0.7938, 0.4861, 0.3819], ["Ga", 0.0701, 0.5318, 0.8597], ["O", 0.5842, 0.5645, 0.5203], ["Ga", 0.0026, 0.3201, 0.5451], ["N", 0.3224, 0.4877, 0.3274], ["In", 0.7777, 0.1957, 0.5412], ["O", 0.625, 0.8567, 0.5068], ["Ga", 0.151, 0.1144, 0.3231], ["N", 0.9755, 0.0922, 0.767], ["O", 0.0464, 0.4822, 0.2632], ["O", 0.9148, 0.2433, 0.4298], ["Ga", 0.3951, 0.8978, 0.9853], ["Ga", 0.8868, 0.2415, 0.2726], ["O", 0.34, 0.2201, 0.6938], ["Ga", 0.3464, 0.8216, 0.4156], ["Ga", 0.1551, 0.5532, 0.5274], ["O", 0.4353, 0.5589, 0.1129], ["O", 0.4048, 0.6933, 0.485], ["O", 0.8914, 0.2953, 0.6575], ["O", 0.4396, 0.9538, 0.3861], ["Ga", 0.1906, 0.8081, 0.6235], ["O", 0.0632, 0.2221, 0.2132], ["O", 0.3291, 0.4377, 0.876], ["Ga", 0.9624, 0.2495, 0.7974], ["Ga", 0.5865, 0.8779, 0.1416], ["O", 0.1607, 0.6496, 0.4003], ["O", 0.7868, 0.5592, 0.6494], ["O", 0.1973, 0.6285, 0.875], ["O", 0.5844, 0.3987, 0.7644], ["Ga", 0.2856, 0.2772, 0.5281], ["Ga", 0.0676, 0.0004, 0.8675], ["O", 0.6679, 0.3307, 0.5302], ["O", 0.0023, 0.4915, 0.0037], ["O", 0.5796, 0.5859, 0.9075], ["O", 0.2102, 0.2484, 0.39], ["O", 0.2577, 0.439, 0.582], ["Ga", 0.7207, 0.4228, 0.2458], ["O", 0.428, 0.5861, 0.7175], ["O", 0.6468, 0.1584, 0.018], ["Ga", 0.9422, 0.5559, 0.3627], ["O", 0.1241, 0.6535, 0.6429], ["Ga", 0.4771, 0.4813, 0.8374], ["O", 0.7331, 0.9671, 0.8429], ["O", 0.0684, 0.3849, 0.7969], ["Ga", 0.8163, 0.9592, 0.2456], ["O", 0.3136, 0.7801, 0.2613], ["O", 0.9401, 0.6911, 0.4498], ["O", 0.5058, 0.3473, 0.9775], ["In", 0.4197, 0.4993, 0.487], ["O", 0.0178, 0.4716, 0.5015], ["Ga", 0.8548, 0.9681, 0.7466], ["O", 0.8615, 0.3683, 0.1728], ["O", 0.9508, 0.6143, 0.8034], ["Ga", 0.7769, 0.8883, 0.5244], ["N", 0.4348, 0.0136, 0.87], ["O", 0.7689, 0.3869, 0.913], ["Ga", 0.5492, 0.9939, 0.495], ["O", 0.5639, 0.8108, 0.7537], ["O", 0.8562, 0.9039, 0.3886], ["N", 0.4411, 0.3061, 0.4971], ["O", 0.622, 0.1779, 0.7926], ["O", 0.1888, 0.6135, 0.1343], ["O", 0.9488, 0.2429, 0.9664], ["O", 0.5032, 0.1725, 0.2513], ["O", 0.0455, 0.0082, 0.0291], ["Ga", 0.6052, 0.0485, 0.8981], ["Ga", 0.2584, 0.6279, 0.2844], ["O", 0.0615, 0.0407, 0.4309], ["Ga", 0.924, 0.7355, 0.8988], ["Ga", 0.5564, 0.2647, 0.3902], ["O", 0.6671, 0.9921, 0.2222], ["Ga", 0.8868, 0.3787, 0.0187], ["O", 0.7053, 0.5298, 0.1222], ["N", 0.3253, 0.8148, 0.7033], ["Ga", 0.9944, 0.8638, 0.1006], ["O", 0.2576, 0.2148, 0.9139], ["O", 0.0461, 0.8695, 0.6093], ["In", 0.1828, 0.3735, 0.2573], ["Ga", 0.3527, 0.3204, 0.9931], ["Ga", 0.3156, 0.1068, 0.8182], ["O", 0.822, 0.8145, 0.6626], ["O", 0.6334, 0.7302, 0.1537], ["Ga", 0.6302, 0.2953, 0.904], ["O", 0.9635, 0.8781, 0.8419], ["O", 0.1905, 0.0157, 0.7726]]}, "run_times": ["r²SCAN and HSE06 on the channel's crystal in our DFT code (8 atoms): 8 s on 16 vCPUs (Intel Xeon).", "melt, quench and vibrations of the glass with PET-MAD, 6 runs (124 atoms): 2,770 to 3,298 s each on 4 vCPUs (AMD EPYC).", "r²SCAN relaxation of the glass in our DFT code, 6 runs (124 atoms): 160 to 546 s each on 16 vCPUs (AMD EPYC, Intel Xeon).", "levels of the glass in our DFT code, once with HSE06 and twice with dielectric-dependent PBE0, 6 runs (124 atoms): 528 to 2,396 s each on 16 vCPUs (AMD EPYC, Intel Xeon).", "melt and quench of the insulator on the channel with PET-MAD, 10 runs (301 atoms): 838 to 1,819 s each on 16 vCPUs (AMD EPYC, Intel Xeon).", "r²SCAN relaxation of the stack in our DFT code, 10 runs (397 atoms): 209 to 415 s each on 16 vCPUs (AMD EPYC, Intel Xeon)."]}